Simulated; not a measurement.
{"formula": "C7H13ClOPdS", "space_group": "P-1", "property": "refractive index and optical absorption", "method": {"name": "r²SCAN+rVV10 by independent particles, moved to HSE06's gap, without excitons, local fields, phonons or spin–orbit coupling", "program": "dft", "known_error": "In our tests on three crystals of molecules or rare-gas atoms the refractive index was 6 to 9% too high, partly because their relaxed cells are denser than the measured ones."}, "notes": ["If this gap lies between the filled and the empty d levels of Pd, excitations within that shell can absorb light far below it.", "The onsets rest on HSE06's gap, which is too narrow in such crystals, and leave out excitons, which lower a real edge and so take back much of that error, or reverse it. In our two tests, that gap lay 0.3 and 0.4 eV above the measured edge of absorption.", "Coordinates of k are in the reciprocal axes of the conventional cell.", "The remaining notes are on the crystal's structure and ground state.", "In a crystal of molecules, the gap in r²SCAN+rVV10 was typically 35 to 45% narrower than by G₀W₀ in our tests."], "values": {"refractive_index_at_long_wavelengths": 1.84, "electronic_permittivity": 3.38, "refractive_index_at_589_nm": 1.89, "refractive_index_at_589_nm_by_polarisation": {"at 28° from a": 1.76, "at 20° from b": 1.93, "at 49° from c": 1.96}, "birefringence_at_long_wavelengths": 0.165, "birefringence_at_589_nm": 0.202, "abbe_number": 21, "onset_of_direct_absorption_at_1_per_μm_eV": 3.46, "onset_above_band_gap_eV": 0.1, "onset_of_direct_absorption_at_10_per_μm_eV": 3.58, "direct_absorption_at_589_nm_per_μm": 0, "efficiency_of_an_ideal_solar_cell_0.5_μm_thick_by_direct_absorption_percent": 1.5}, "structure": {"cell": {"a": 4.901, "b": 8.87, "c": 11.18, "alpha": 69.5, "beta": 90.49, "gamma": 81.31}, "sites": [["Pd", "2i", 0.2582, 0.489, 0.117], ["H", "2i", 0.0084, 0.4732, 0.6524], ["H", "2i", 0.0966, 0.8301, 0.3967], ["H", "2i", 0.1206, -0.0066, 0.8157], ["H", "2i", 0.1371, 0.1268, 0.426], ["H", "2i", 0.1997, 0.1655, 0.8469], ["H", "2i", 0.2304, 0.8773, 0.0497], ["H", "2i", 0.1928, 0.1285, 0.2678], ["H", "2i", 0.2244, 0.2342, 0.6124], ["H", "2i", 0.2485, 0.5467, 0.4527], ["H", "2i", 0.2344, 0.6284, 0.781], ["H", "2i", 0.371, 0.9208, 0.1787], ["H", "2i", 0.3866, 0.7657, 0.8394], ["H", "2i", 0.4172, -0.0056, 0.3998], ["C", "2i", 0.0244, 0.2244, 0.6547], ["C", "2i", 0.0524, 0.1232, 0.7973], ["C", "2i", 0.1286, 0.6062, 0.3615], ["C", "2i", 0.2313, 0.8508, 0.1525], ["C", "2i", 0.2928, 0.1164, 0.3589], ["C", "2i", 0.4142, 0.6864, 0.7834], ["C", "2i", 0.4804, 0.2412, 0.343], ["O", "2i", 0.458, 0.7203, 0.5656], ["S", "2i", 0.3774, 0.6352, 0.2352], ["Cl", "2i", 0.1398, 0.315, 0.0106]], "relaxed_in": "r²SCAN+rVV10", "starting_structure": "a measured one from the Crystallography Open Database"}, "ground_state": {"method": "r²SCAN+rVV10", "program": "dft", "energy_above_hull_meV_per_atom": 133, "magnetic_order": "none"}, "notes_on_the_results": {"notes": ["Every transition is moved up by 1.18 eV, which makes the least direct gap 3.39 eV, as in HSE06. The band gap in HSE06 is 3.36 eV, and without phonons nothing is absorbed between the two.", "The transition across r²SCAN+rVV10's least direct gap, at a point near k = (0.01, 0.33, −0.29), is weak: its Kane energy 2|p|²/m is 0.01 eV, as a mean over polarisations. The first transition at that point whose mean Kane energy is 1 eV or more lies 2.05 eV higher.", "Some polarisation reaches 1 per μm at 3.41 eV, and at 4.26 eV all of them do, a spread of 0.85 eV. The first polarisation lies at 45° from b and the last at 38° from a, 83° apart.", "Up to 10 eV, the mean ε₂, smoothed by 0.1 eV, has 5 peaks, of which the lowest in energy and the most prominent are 0.65 at 3.6 eV, 0.97 at 4.8 eV, 6.5 at 5.5 eV and 1.9 at 7.0 eV.", "The remaining notes are on the crystal's structure and ground state.", "Its volume ends 5% smaller than in the measured structure from which it began. The calculation leaves out thermal and zero-point expansion."]}, "run_times": {"this_property": ["HSE06 single point with band energies (48 atoms, 30 k-points, bands at 8 k-points): 29 s on 32 vCPUs (AMD EPYC).", "r²SCAN+rVV10 single point with independent-particle optics (48 atoms, 48 k-points, 24-point k-mesh for the optics, 200 bands, k·p interpolation between the k-points): 34 s on 16 vCPUs (Intel Xeon).", "r²SCAN+rVV10 single point with independent-particle optics (48 atoms, 48 k-points, 1 k-point for the optics, 72 empty bands): 27 s on 16 vCPUs (Intel Xeon).", "Together these used 32 vCPU-minutes."]}}